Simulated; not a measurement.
{"formula": "Ag3CrO4F", "space_group": "P-43m", "property": "point defect", "of": {"defect": "F vacancy"}, "method": {"name": "r²SCAN supercell at one k-point, searched from several starting structures in PBEsol, corrected for its size, and set against HSE06's band edges", "program": "VASP 6.6.1, with our DFT code for the band edges and the permittivity, and pydefect 0.10.1 for the correction", "known_error": "Seven anion vacancies' levels were 0.6 eV from measured ones on average; formation energies were 0.5 eV off for Schottky and Frenkel pairs, nearly all in halides, and a like calculation of neutral oxygen vacancies was 0.8 eV off."}, "notes": ["Charges from +1 to −1 were calculated, in a supercell of 72 atoms whose images lie 10.1 Å apart. There, at one mean-value k-point, away from Γ, VASP relaxed five defect structures with PBEsol, and then, with r²SCAN, the best at each charge that the defect held. A relaxation stops, often at its first step in the second functional, once it is predicted to gain under 4 meV more in the first or 8 meV in the second, and that gain is counted. One that runs out of steps may have up to 50 meV left. The size correction (after Kumagai and Oba) uses a static permittivity of 10.8.", "The remaining notes are on the crystal's structure and ground state.", "The gap in r²SCAN is typically 20 to 30% too narrow, by our tests."], "caution": "Some of these results are doubtful; see the notes after them.", "structure": {"cell": {"a": 5.033}, "sites": [["Ag", "3c", 0, 0.5, 0.5], ["Cr", "1a", 0, 0, 0], ["O", "4e", 0.1896, 0.1896, 0.1896], ["F", "1b", 0.5, 0.5, 0.5]], "relaxed_in": "r²SCAN", "starting_structure": "a calculated one, made by putting other elements into a structure from the Materials Project or the Crystallography Open Database and relaxing it with the learned potential PET-OMat"}, "values": {"stable_charges": null, "transition_levels": null, "formation_energy_with_fermi_level_at_valence_band_top_eV": null, "formation_energy_with_fermi_level_in_mid_gap_eV": null}, "ground_state": {"method": "r²SCAN", "program": "our DFT code", "energy_above_hull_meV_per_atom": 12, "magnetic_order": "none"}, "notes_on_the_results": {"notes": ["The band edges are HSE06's, by our DFT code, 2.5 eV apart. Aligned by the mean electrostatic potential, HSE06's valence-band top lies 0.76 eV below r²SCAN's, and its conduction-band bottom 0.29 eV above r²SCAN's, whose gap is 1.42 eV with the supercell's settings. Unless it is said below, a deep level stays put while those edges move, so its depth changes by that edge's shift.", "The defect's levels aren't settled, since at a charge of −1 the whole cell rearranged. Started from the same rearrangement, the perfect supercell falls by 0.55 eV in PBEsol, so at the search's rough settings the crystal itself isn't stable.", "The study goes on without counting those runs of the defect, so none of the numbers below is settled. That leaves no calculated state at a charge of −1, though one there may be stable. It may lie far lower, so any formation energy below may be far too high, and any charge beyond those that were calculated is a guess. As the Fermi level rises through the gap, the defect's charge goes from +1 to 0. (+1/0) isn't settled: at a charge of 0, no state was found that holds its electron, but with a calculated band mass of 1.9 free-electron masses that would be bound too tightly for a hydrogen-like model. It isn't known whether the defect can turn negative.", "At a charge of +1, its 6 nearest Ag (at first 2.52 Å away) move about 0.1 Å outwards, and its 4 nearest O (at first 2.71 Å away) move about 0.2 Å inwards.", "Formation energy, not settled: 0.61 eV with the Fermi level in mid-gap (−0.62 eV at the valence-band top and 1.63 eV or less at the conduction-band bottom), with a chemical potential, counted from the element at 0 K, of −2.01 eV for F, in equilibrium with solid AgF from our own calculations, solid Ag₂CrO₄ (structure by analogy), solid Ag₅F₄ from our own calculations and solid Ag₂CrF₅ from Alexandria. By these energies the crystal can't form from F₂ and O₂ at 1000 K and 1 bar (−1.09 eV for F and −1.10 eV for O), so, of the growths that its competing phases allow, the one that needs the least of those gases is taken, whether or not it is the best. Where the energy is below zero, the defect would form until it had moved the Fermi level. These energies put the crystal 12 meV per atom above its competing phases of other formulas, which is within the functional's error, so it is taken as level with them, which narrows the chemical potentials' range or fixes them.", "At a charge of −1 at least one starting structure didn't settle, or rearranged the whole cell, and is left out.", "These further numbers aren't settled. A state at a charge of −1 isn't counted, since the whole cell rearranged. If it is counted, then by r²SCAN's own states, at +1 and −1, (+1/−1) lies 0.39 eV below the conduction-band bottom. A rearranged cell's energy may include the 0.55 eV that the perfect supercell gains too. With a calculated band mass of 1.9 free-electron masses, a hydrogen-like model would bind the electron at a charge of 0 by roughly 0.23 eV, though it doesn't hold for so tight an orbit."]}, "run_times": {"this_property": ["Our DFT code, r²SCAN single point, 2 runs (9 atoms): 9 s (5×5×5 k-mesh) and 15 s (500 k-points) on 4 vCPUs (Intel Xeon).", "Our DFT code, HSE06 single point (9 atoms, 108 k-points): 13 s on 16 vCPUs (AMD EPYC).", "Our DFT code, r²SCAN single point with band energies (9 atoms, 128 k-points, bands at 4 k-points): 10 s on 4 vCPUs (Intel Xeon).", "Our DFT code, r²SCAN DFPT Γ-point phonons, permittivity and Born charges with their ground state (9 atoms, 108 k-points, further k-points of its own for the field's response): 50 s on 4 vCPUs (AMD EPYC).", "pydefect, finite-size charge corrections, 7 runs: 2 s each on 4 vCPUs, summing to 14 s.", "Its runs, timed or not, include those on the perfect crystal, and any on an element, but not those behind its hull of competing phases."]}}